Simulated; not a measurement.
{"material": "amorphous Si₀.₉Hf₀.₁O₂ on InGaP₂", "family": "amorphous insulators on silicon, germanium and other cubic channels", "design": {"channel": "InGaP2", "host": "Si", "guest": "Hf", "share": 0.1, "nitrogen": 0}, "what": "one cell of amorphous Si₀.₉Hf₀.₁O₂", "formula": "Hf4O76Si34", "method": "Quenched from the melt with the learned potential PET-MAD, which also gave the vibrations, and relaxed with its cell in r²SCAN (our DFT code). The gap with vibrations is from one snapshot, so its difference from the gap at rest is noisy. A gap is at Γ. It passes over one filled level for every 20 anions, and up to as many empty ones that are spread over fewer than ten atoms. The optical permittivity is from r²SCAN in VASP.", "check_against_measurements": {"summary": "This method failed its check, against internal photoemission from one group on 12 channels and photoemission from seven groups on silicon. Between channels, a change in the insulator's conduction edge over the channel's valence edge was 0.68 eV off (root mean square), where 0.5 was allowed and predicting no change gives 0.70. A change of insulator was 0.69 eV off for electrons, against 0.64, and 0.87 for holes, against 0.92. Without silica, both were about twice as far off as predicting no change. Against internal photoemission, the conduction edges of insulators other than silica lay 0.5 eV too low on silicon, on average, and 0.5 eV too high on germanium. Barriers for holes were 0.7 eV too high on average, and Al₂O₃'s and HfO₂'s on silicon 0.9 to 2.3 eV too high. Nine of the alloy channels weren't compared, SiGe among them. The channel's gap, which the barrier for electrons subtracts, is unchecked, as are the density, the permittivity and the bonds.", "properties": {}}, "caveats": ["By our own rule, a cell is partly crystallised if its cations' strongest Bragg peak is over half a perfect crystal's. Glassy ones have 0.15 to 0.4 of it, and some lie between.", "The hybrid's gaps of these glasses can miss those of real films by about 2 eV either way. Silica's is 9.9 eV against a measured 8.9 (Afanas'ev and Stesmans, 2000)."], "quench_ps": 13.8, "partly_crystallised": false, "density_g_cm3": 2.766, "optical_permittivity_zz": 2.232, "gap_ev": {"r2scan": 6.096, "hse06": 7.259, "dielectric_dependent_pbe0": 10.09, "dielectric_dependent_pbe0_with_vibrations": 9.027}, "cations": {"Hf": {"anions_around": 5.25, "median_bond_angstrom": 1.99}, "Si": {"anions_around": 4.0, "median_bond_angstrom": 1.622}}, "largest_force_left_ev_angstrom": 0.049, "structure_from_learned_potential": {"lattice_angstrom": [[11.946, 0.0, 0.0], [0.0, 11.946, 0.0], [0.0, 0.0, 11.946]], "sites_fractional": [["O", 0.477, 0.8735, 0.4598], ["O", 0.218, 0.6583, 0.9943], ["O", 0.1387, 0.3243, 0.6796], ["Si", 0.2259, 0.3001, 0.5759], ["O", 0.3724, 0.2392, 0.2358], ["Si", 0.3435, 0.9169, 0.8124], ["Si", 0.8003, 0.1672, 0.06], ["O", 0.9833, 0.3612, 0.4816], ["O", 0.7261, 0.0666, 0.1096], ["O", 0.426, 0.1889, 0.0253], ["O", 0.5763, 0.3265, 0.5958], ["O", 0.9263, 0.276, 0.6803], ["O", 0.2768, 0.2499, 0.8794], ["O", 0.065, 0.1218, 0.6417], ["O", 0.1645, 0.2343, 0.4749], ["Si", 0.8981, 0.5254, 0.1773], ["Si", 0.5323, 0.3809, 0.4704], ["Si", 0.1915, 0.8942, 0.5901], ["O", 0.0573, 0.9205, 0.6003], ["Si", 0.4014, 0.2922, 0.1134], ["O", 0.9681, 0.451, 0.0853], ["Si", 0.1477, 0.6425, 0.5895], ["Si", 0.9556, 0.0897, 0.8854], ["Si", 0.7659, 0.6987, 0.8594], ["O", 0.3488, 0.7391, 0.2336], ["O", 0.5824, 0.1932, 0.2667], ["O", 0.2556, 0.915, 0.7089], ["O", 0.4663, 0.4882, 0.5216], ["Si", 0.5376, 0.7635, 0.7504], ["O", 0.2895, 0.3558, 0.0709], ["O", 0.921, 0.864, 0.0887], ["O", 0.327, 0.2346, 0.632], ["Hf", 0.3648, 0.6215, 0.9225], ["O", 0.0474, 0.0146, 0.1964], ["O", 0.4795, 0.1847, 0.8083], ["O", 0.8382, 0.1403, 0.931], ["Si", 0.336, 0.5263, 0.5265], ["O", 0.0857, 0.7863, 0.8664], ["Si", 0.9005, 0.3693, 0.5851], ["O", 0.2694, 0.4104, 0.5136], ["O", 0.723, 0.3543, 0.7566], ["Hf", 0.4773, 0.1845, 0.6471], ["O", 0.6809, 0.151, 0.6489], ["O", 0.0074, 0.5861, 0.9033], ["O", 0.9157, 0.6493, 0.1266], ["Si", 0.2957, 0.6274, 0.2949], ["Si", 0.451, 0.6588, 0.1809], ["Si", 0.0332, 0.9393, 0.0845], ["Hf", 0.652, 0.3652, 0.203], ["O", 0.7795, 0.3269, 0.5396], ["O", 0.0638, 0.6473, 0.6953], ["O", 0.8777, 0.4798, 0.6638], ["Si", 0.6506, 0.7862, 0.2847], ["O", 0.4501, 0.0397, 0.5866], ["Si", 0.9601, 0.1117, 0.2386], ["Si", 0.0726, 0.2967, 0.3976], ["O", 0.6657, 0.7718, 0.4204], ["O", 0.6679, 0.929, 0.5827], ["O", 0.0879, 0.578, 0.4835], ["O", 0.3267, 0.4669, 0.8877], ["O", 0.4601, 0.6641, 0.7959], ["O", 0.5681, 0.6892, 0.2386], ["O", 0.4693, 0.8806, 0.7762], ["O", 0.7705, 0.4832, 0.1917], ["Si", 0.7283, 0.0483, 0.5572], ["Si", 0.4579, 0.1889, 0.3268], ["O", 0.3014, 0.8211, 0.9026], ["O", 0.9008, 0.4043, 0.8787], ["O", 0.5574, 0.7469, 0.6171], ["O", 0.0202, 0.2034, 0.3187], ["O", 0.6141, 0.4036, 0.3696], ["Si", 0.8402, 0.7574, 0.1045], ["O", 0.1438, 0.8621, 0.0656], ["Si", 0.0808, 0.5326, 0.3532], ["O", 0.4649, 0.6497, 0.0482], ["Si", 0.0481, 0.2316, 0.7188], ["O", 0.1253, 0.4045, 0.3352], ["O", 0.9343, 0.01, 0.7761], ["Si", 0.3809, 0.1639, 0.8995], ["O", 0.7307, 0.2796, 0.0867], ["O", 0.2667, 0.5833, 0.6297], ["O", 0.4174, 0.0671, 0.3688], ["O", 0.8555, 0.0558, 0.301], ["O", 0.8831, 0.7334, 0.7981], ["Si", 0.0098, 0.687, 0.8134], ["O", 0.3405, 0.0355, 0.8772], ["O", 0.0236, 0.0198, 0.9768], ["Si", 0.2498, 0.369, 0.941], ["O", 0.0381, 0.1921, 0.8467], ["Si", 0.7013, 0.2877, 0.6416], ["O", 0.3195, 0.6154, 0.427], ["O", 0.1635, 0.6101, 0.2771], ["O", 0.1184, 0.398, 0.9338], ["O", 0.1868, 0.7655, 0.552], ["O", 0.3881, 0.5454, 0.232], ["Si", 0.1812, 0.7833, 0.9632], ["Si", 0.8149, 0.4532, 0.7862], ["Si", 0.3989, 0.9829, 0.4746], ["Si", 0.0004, 0.4602, 0.9541], ["O", 0.5094, 0.3741, 0.1232], ["Hf", 0.6914, 0.0535, 0.2719], ["O", 0.956, 0.5322, 0.3016], ["O", 0.6828, 0.0909, 0.4405], ["O", 0.2665, 0.9577, 0.4949], ["O", 0.66, 0.7646, 0.8084], ["O", 0.7661, 0.7738, 0.216], ["O", 0.7529, 0.5637, 0.8342], ["O", 0.8628, 0.0363, 0.5734], ["Si", 0.5935, 0.8323, 0.5188], ["O", 0.7689, 0.7321, 0.991], ["O", 0.9188, 0.1791, 0.1283], ["Si", 0.9763, 0.0187, 0.6467], ["O", 0.6095, 0.9127, 0.2644], ["O", 0.4575, 0.2681, 0.4406]]}, "structure_after_r2scan": {"lattice_angstrom": [[11.848, -0.037, 0.061], [-0.037, 12.423, -0.418], [0.061, -0.418, 11.779]], "sites_fractional": [["O", 0.4705, 0.8881, 0.4629], ["O", 0.2274, 0.6709, 0.9762], ["O", 0.1454, 0.3114, 0.6925], ["Si", 0.2366, 0.3078, 0.5878], ["O", 0.363, 0.2376, 0.2372], ["Si", 0.3391, 0.9212, 0.8013], ["Si", 0.8073, 0.1612, 0.0681], ["O", 0.0012, 0.3526, 0.4968], ["O", 0.7311, 0.0644, 0.1106], ["O", 0.4145, 0.1827, 0.0262], ["O", 0.5819, 0.322, 0.594], ["O", 0.9324, 0.2756, 0.6945], ["O", 0.2769, 0.2514, 0.8773], ["O", 0.0604, 0.1192, 0.6335], ["O", 0.1869, 0.2375, 0.4778], ["Si", 0.894, 0.5299, 0.1813], ["Si", 0.5306, 0.3757, 0.4775], ["Si", 0.1855, 0.8891, 0.5752], ["O", 0.0521, 0.9203, 0.5869], ["Si", 0.3956, 0.2874, 0.1163], ["O", 0.9727, 0.4676, 0.0838], ["Si", 0.1485, 0.6467, 0.5819], ["Si", 0.9621, 0.0831, 0.887], ["Si", 0.7589, 0.6946, 0.8593], ["O", 0.3455, 0.7241, 0.2389], ["O", 0.5749, 0.1886, 0.2686], ["O", 0.2537, 0.9089, 0.6942], ["O", 0.4655, 0.4806, 0.5352], ["Si", 0.5341, 0.7665, 0.745], ["O", 0.2902, 0.3567, 0.0736], ["O", 0.9271, 0.8508, 0.0766], ["O", 0.3496, 0.2697, 0.6436], ["Hf", 0.3688, 0.6144, 0.9103], ["O", 0.0372, 0.0068, 0.2009], ["O", 0.4828, 0.1842, 0.8122], ["O", 0.8457, 0.1369, 0.9357], ["Si", 0.3372, 0.5261, 0.5324], ["O", 0.0818, 0.7838, 0.8661], ["Si", 0.911, 0.3587, 0.5966], ["O", 0.2581, 0.4211, 0.5341], ["O", 0.721, 0.3582, 0.7596], ["Hf", 0.483, 0.1865, 0.6504], ["O", 0.681, 0.1573, 0.6561], ["O", 0.0139, 0.5862, 0.8965], ["O", 0.8995, 0.6525, 0.1445], ["Si", 0.3066, 0.6088, 0.2896], ["Si", 0.4556, 0.6621, 0.1744], ["Si", 0.032, 0.9345, 0.0818], ["Hf", 0.6528, 0.364, 0.2081], ["O", 0.7926, 0.3118, 0.5431], ["O", 0.061, 0.6494, 0.6873], ["O", 0.8822, 0.4716, 0.6702], ["Si", 0.6462, 0.8068, 0.2803], ["O", 0.4204, 0.055, 0.5878], ["Si", 0.9597, 0.1088, 0.2479], ["Si", 0.0874, 0.2892, 0.4048], ["O", 0.6631, 0.7967, 0.4164], ["O", 0.6549, 0.9435, 0.5946], ["O", 0.096, 0.571, 0.4768], ["O", 0.3319, 0.4614, 0.8902], ["O", 0.4551, 0.6693, 0.7835], ["O", 0.5712, 0.7065, 0.229], ["O", 0.4677, 0.8815, 0.7723], ["O", 0.7672, 0.4822, 0.1932], ["Si", 0.722, 0.0516, 0.5619], ["Si", 0.4477, 0.1878, 0.326], ["O", 0.2959, 0.8412, 0.8956], ["O", 0.8969, 0.414, 0.8841], ["O", 0.5564, 0.7571, 0.6083], ["O", 0.0318, 0.1914, 0.3312], ["O", 0.6173, 0.3965, 0.3781], ["Si", 0.8383, 0.7585, 0.1064], ["O", 0.1474, 0.8653, 0.0658], ["Si", 0.0877, 0.5163, 0.3468], ["O", 0.4654, 0.6542, 0.0385], ["Si", 0.0521, 0.2229, 0.7241], ["O", 0.1263, 0.39, 0.3336], ["O", 0.9379, 0.0073, 0.7711], ["Si", 0.3759, 0.1639, 0.8953], ["O", 0.7388, 0.2707, 0.1011], ["O", 0.2715, 0.6041, 0.6284], ["O", 0.4067, 0.0712, 0.3664], ["O", 0.848, 0.069, 0.3104], ["O", 0.8792, 0.723, 0.8002], ["Si", 0.0084, 0.6836, 0.8116], ["O", 0.3326, 0.0428, 0.8588], ["O", 0.0226, 0.0119, 0.9771], ["Si", 0.2523, 0.3693, 0.9422], ["O", 0.0463, 0.1804, 0.8501], ["Si", 0.7051, 0.2869, 0.6422], ["O", 0.3305, 0.5936, 0.4214], ["O", 0.1767, 0.578, 0.2663], ["O", 0.1212, 0.4032, 0.9317], ["O", 0.1779, 0.7626, 0.5363], ["O", 0.4103, 0.545, 0.2183], ["Si", 0.1855, 0.7908, 0.9551], ["Si", 0.8122, 0.4557, 0.7907], ["Si", 0.3863, 0.9904, 0.4691], ["Si", 0.0045, 0.4691, 0.951], ["O", 0.5101, 0.3594, 0.128], ["Hf", 0.6838, 0.0592, 0.2727], ["O", 0.9604, 0.5257, 0.3017], ["O", 0.6693, 0.0885, 0.448], ["O", 0.2557, 0.9509, 0.479], ["O", 0.6558, 0.7589, 0.807], ["O", 0.7662, 0.8029, 0.2156], ["O", 0.7445, 0.5635, 0.8341], ["O", 0.8569, 0.0352, 0.5713], ["Si", 0.5859, 0.8478, 0.5206], ["O", 0.7626, 0.7265, 0.9947], ["O", 0.9254, 0.1738, 0.1388], ["Si", 0.9739, 0.0175, 0.639], ["O", 0.5974, 0.9244, 0.2612], ["O", 0.4499, 0.2718, 0.44]]}, "run_times": ["r²SCAN and HSE06 on the channel's crystal in our DFT code (8 atoms): 85 s on 16 vCPUs (Intel Xeon).", "melt, quench and vibrations of the glass with PET-MAD, 6 runs (114 atoms): 2,569 to 2,647 s each on 4 vCPUs (AMD EPYC).", "r²SCAN relaxation of the glass in our DFT code, 6 runs (114 atoms): 123 to 323 s each on 16 vCPUs (AMD EPYC, Intel Xeon).", "levels of the glass in our DFT code, once with HSE06 and twice with dielectric-dependent PBE0, 6 runs (114 atoms): 223 to 369 s each on 16 vCPUs (AMD EPYC, Intel Xeon).", "melt and quench of the insulator on the channel with PET-MAD, 10 runs (244 atoms): 662 to 1,452 s each on 16 vCPUs (AMD EPYC, Intel Xeon).", "r²SCAN relaxation of the stack in our DFT code, 10 runs (244 atoms): 157 to 298 s each on 16 vCPUs (AMD EPYC)."]}